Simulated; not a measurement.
{"property": "binding energies and charge levels of a defect pair", "host": "In₀.₅Ga₀.₅As, with In and Ga in alternate (001) planes (the real alloy is mostly random)", "formula": "InGaAs2", "space_group": "P-4m2", "defect": "an interstitial H next to an interstitial H", "symbol": "H_i–H_i", "method": "The defects' values and the gaps are calculated by DFT, and not measured. The main ones are the hybrid HSE06's, with r²SCAN's beside them where those were obtained. The program is the DFT code (and for some runs version 0.2.0), a plane-wave PAW code, at 420 eV, with one mean-value k-point in each supercell. In every functional the cell is held at r²SCAN's lattice, and the host's sites and the distances between them are r²SCAN's. At each charge r²SCAN relaxed many starts in the small cell (sites, bonds made or broken, spins and random moves), and the best of those in the main cell. HSE06 then relaxed the best few at the charges that might be stable, with further starts where a carrier might settle on one atom. In the main cell the lowest states' energies add r²SCAN's change from that k-point to a 2×2×2 mesh. Charged cells have Kumagai and Oba's correction (Phys. Rev. B 89, 195205), by our own code, with the static permittivity. Band edges are the perfect crystal's in the same functional, a hybrid's from a coarse mesh plus r²SCAN's change to a fine one, and they aren't shifted to the measured gap. As a check of the size, r²SCAN's lowest structures were relaxed again in the large cell. There is no spin–orbit coupling, dispersion term or vibrational energy. Each run's spin is collinear and fixed. Open shells with no net spin were tried only on dangling bonds in a covalent crystal, or where some moments had turned over by themselves. Holes on separate anions were mostly tried only with parallel spins, so their net spin is undecided.", "known_error": "Against 60 measured levels of pairs, most of them in Si and none a deep one in an oxide, this method's HSE06 missed by 0.09 eV on average and by at most 0.42, so close levels or spins may be in the wrong order, and 14 of the 60 came out metastable or at or beyond a band's edge. Against 18 measured binding energies HSE06 missed by 0.21 eV on average and by at most 0.74, nearly always binding too strongly. Other functionals' values weren't checked against measurements. Levels in wide-gap oxides and nitrides are probably less sure, since they move with the share of exact exchange. The large cell moved about 95% of r²SCAN's levels and bindings by 0.09 eV or less, though it tends to move a layered host's further. Searching 61 defects again, with three times the random moves, found a lower state in HSE06 for 5 of them, by 0.2 to 0.5 eV, and at 7 of 183 stable charges.", "definitions": "The two parts are nearest neighbours of their kinds of site, and an interstitial lies beside its partner or on an atom beside it. A binding energy is the separate parts' energy less the pair's, so it's positive where they attract. At a fixed charge the parts share it in the cheapest way that their counted states allow, which may leave a hole (h⁺) or an electron (e⁻) to the crystal. At a given Fermi level each has its own stable charge, and electrons come and go at that level. A neutral defect is the lowest of its neutral state and its charged ones with their carriers given to the crystal, at the band's edge or self-trapped. Each charge has the lowest sites, shape and spin that were found for it, so a level may join states on unlike sites. Levels are thermodynamic. Stable charges, structures and unlabelled values are HSE06's. A level at or just beyond an edge is of a localised state, and may lie inside the real gap, above all where HSE06's is too narrow. Another functional's values are for the same charges, from its own valence band, and may lie outside its own gap. They're left out where no such state was obtained in it, or its lowest isn't counted. A state isn't counted if a carrier has over 30% of its weight spread on the far half of the atoms, so shallow, hydrogen-like levels are missing, and such a donor or acceptor shows as charged across the gap. Nor is one in which the host breaks down at an extreme charge, by joining its anions with more holes than the parts bring or by further atoms leaving their sites, though most that have a milder charge's shape do count, as do most pairs with v_O at +2. Such states weren't searched in full. A state's energy is its cell's less the perfect cell's, with its electrons exchanged at the valence band's top and no reservoir for its atoms. Its nearest atoms are in Å from its middle. An atom's moment is the spin in its share of the cell, which can be a neighbour's dangling bond's. A small v is a vacancy.", "notes_with_values_in_HSE06_unless_they_name_another_method": [], "band_gap_eV": {"HSE06": 0.63, "r2SCAN": 0.29}, "binding_energies": {"at_fixed_charge": [{"reaction": "H_i(+1) + H_i(+1) + 2 e⁻ → H_i–H_i(0)", "binding_eV": {"HSE06": 1.42}}], "by_fermi_level_in_HSE06": [{"fermi_level": "the valence band's top", "reaction": "H_i(+1) + H_i(+1) + 2 e⁻ → H_i–H_i(0)", "binding_eV": {"HSE06": 0.17}}, {"fermi_level": "mid-gap", "reaction": "H_i(+1) + H_i(+1) + 2 e⁻ → H_i–H_i(0)", "binding_eV": {"HSE06": 0.8}}, {"fermi_level": "the conduction band's bottom", "reaction": "H_i(+1) + H_i(+1) + 2 e⁻ → H_i–H_i(0)", "binding_eV": {"HSE06": 1.42}}], "between_neutral_defects_in_HSE06": {"binding_eV": {"HSE06": 1.42}, "with_their_carriers_in_the_crystal": ["H_i(+1)"]}}, "stable_charges_in_HSE06": [0], "charge_transition_levels": [], "parts_alone": {"H_i": {"stable_charges_in_HSE06": [1], "charge_transition_levels": []}}, "states": [{"method": "HSE06, with r²SCAN's change to the finer mesh in its energy", "charge": 2, "stable_for_fermi_levels_eV": null, "net_spin_μB": 0, "structure": "One H lies between the sites, with 1 As at 1.53 Å. One H lies between the sites, with 1 As at 1.53 Å. Those two atoms are 3.43 Å apart. Of the host's other atoms, these have drawn apart: As–In from 2.62 to 3.50 Å and Ga–As from 2.48 to 3.53 Å.", "energy_eV": {"HSE06": -30.428}, "of_which_Kumagai_Oba_correction_eV": 0.344}, {"method": "HSE06, with r²SCAN's change to the finer mesh in its energy", "charge": 0, "stable_for_fermi_levels_eV": [0.0, 0.63], "net_spin_μB": 0, "structure": "One H lies between the sites, with 1 H at 0.75 Å, 3 As at 2.47 to 2.80 Å, 1 Ga at 2.63 Å and 2 In at 2.87 to 2.89 Å. One H lies between the sites, with 1 H at 0.75 Å, 2 As at 2.35 to 2.61 Å and 1 Ga at 2.64 Å. Those two atoms are 0.75 Å apart.", "energy_eV": {"HSE06": -30.861}, "of_which_Kumagai_Oba_correction_eV": 0, "nearest_atoms": ["H -0.01 -0.14 0.35", "H 0.01 0.14 -0.35", "As 0.00 2.11 -1.62", "As -2.12 -0.01 1.61", "As 2.12 -0.01 1.61", "As 0.00 -2.13 -1.62", "Ga 0.00 -0.01 2.97", "Ga 0.00 -0.02 -2.98", "In 2.09 2.08 0.00", "In -2.09 2.08 0.00", "In -2.08 -2.09 -0.01", "In 2.09 -2.10 -0.01"], "next_state_found": {"method": "HSE06", "higher_by_eV": {"HSE06": 0.59}, "net_spin_μB": 0, "structure": "One As lies between the sites, with 2 H at 1.53 to 2.18 Å, 1 Ga at 2.46 Å and 2 In at 2.60 Å. One H lies between the sites, with 1 Ga at 1.56 Å. One H lies between the sites, with 1 As at 1.53 Å. A 4-fold site of As is empty, 1.00 Å from the As, 1.19 Å from the H and 2.53 Å from the H."}}], "search": {"charges_tried": [-2, -1, 0, 1, 2, 3, 4], "r2SCAN_relaxations_in_the_small_cell": 440, "r2SCAN_relaxations_in_the_main_cell": 34, "HSE06_relaxations": 7}, "host_crystal": {"lattice": "relaxed in r²SCAN", "primitive_cell_Å": ["4.1527 0.0000 0.0000", "0.0000 4.1527 0.0000", "0.0000 0.0000 5.9236"], "atoms_Å": ["In 0.0000 0.0000 0.0000", "Ga 2.0764 2.0764 2.9618", "As 0.0000 2.0764 1.5987", "As 2.0764 0.0000 4.3249"], "static_permittivity_in_r2SCAN_xx_yy_zz": [13.7, 13.7, 13.3], "supercells": {"small": {"atoms": 64, "nearest_image_Å": 11.7}, "main": {"atoms": 216, "nearest_image_Å": 17.6, "matrix": [[3, -3, 0], [3, 3, 0], [0, 0, 3]], "k_point": [0.23, -0.23, -0.25]}, "large": {"atoms": 408, "nearest_image_Å": 24.2}}}, "run_times": ["search of many r²SCAN relaxations, four at a time, in the small cell, 9 runs (65 to 66 atoms): 1,448 to 5,339 s each on 16 vCPUs (AMD EPYC).", "r²SCAN relaxation, in the main cell, 35 runs: 7 to 22 s each on one H100.", "HSE06 band edges, in the primitive cell (4 atoms): 13 s on 32 vCPUs (AMD EPYC).", "r²SCAN band edges, in the primitive cell, 2 runs (4 atoms): 5 to 14 s each on 32 vCPUs (AMD EPYC).", "HSE06 relaxation, in the main cell, 8 runs: 20 to 23 s each on one H100.", "r²SCAN single point, in the main cell on 2×2×2 k-points, 15 runs: 11 to 22 s each on one H100.", "r²SCAN single point, in the main cell, 4 runs: 5 to 6 s each on one H100.", "r²SCAN relaxation, in the large cell, 3 runs: 15 to 22 s each on one H100."]}